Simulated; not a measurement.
{"formula": "VNiSi", "space_group": "Pnma", "property": "vacancy", "of": {"defect": "Si vacancy", "charge": 0}, "method": {"name": "r²SCAN supercell, relaxed in a fixed cell", "program": "dft", "known_error": "In 25 pure metals the vacancy's energy was 0.3 eV from the measured one on average and up to 1.1 eV off; no alloy or metallic compound was checked, and of magnetic compounds only two oxides, whose O vacancies were 0.3 and 0.9 eV too high."}, "notes": ["It is in an antiferromagnetic supercell of 72 atoms that repeats every 9.7 Å.", "In the compound the chemical potential of Si is at most its element's, and wherever it is lower, the vacancy costs less by as much.", "The remaining notes are on the crystal's structure and ground state.", "r²SCAN can give a metal moments that are too large, or that the real one lacks, and can choose the wrong order."], "structure": {"cell": {"a": 5.912, "b": 3.616, "c": 6.841}, "sites": [["V", "4c", 0.0251, 0.25, 0.1755], ["Ni", "4c", 0.145, 0.25, 0.56], ["Si", "4c", 0.2666, 0.25, 0.8748]], "relaxed_in": "r²SCAN", "starting_structure": "a calculated one from the Materials Project"}, "values": {"formation_energy_with_its_atom_put_in_its_element_eV": 3.54, "the_same_with_no_atom_moved_eV": 3.86, "element_as": "Si (space group Fd-3m)", "change_of_net_moment_muB": 1.1}, "ground_state": {"method": "r²SCAN", "program": "dft", "energy_above_hull_meV_per_atom": 0, "magnetic_order": "antiferromagnetic"}, "notes_on_the_results": {"notes": ["Relaxing moves the nearest atoms: 4 Ni by 0.05 Å inwards on average; 5 V by 0.08 to 0.26 Å inwards.", "A learned potential (PET-OMat) gave DFT its first guess, and found no other low minimum by pushing the atoms around this vacancy."]}, "run_times": {"this_property": ["The learned potential PET-OMat, relaxations of a supercell with a vacancy (71 atoms, 1 defect position): 25 s on 16 vCPUs (AMD EPYC).", "r²SCAN relaxation in a fixed cell, 2 runs (18 k-points, spin-polarised, 4 steps): 3.3 min (71 atoms) and 9.1 min (72 atoms) on 16 vCPUs (Intel Xeon).", "r²SCAN single point, 4 runs (spin-polarised): from 13 s (12 atoms, 108 k-points) to 32 min (71 atoms, 180 k-points) on 16 vCPUs (Intel Xeon), summing to 38 min.", "Together these used 14 vCPU-hours.", "Its runs, timed or not, include those on the perfect crystal, but not any shared ones behind its element's energy."]}}